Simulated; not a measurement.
{"formula": "CsRa2I5", "space_group": "Immm", "property": "relaxed structure and formation energy", "method": {"name": "r²SCAN+rVV10", "program": "our DFT code", "known_error": "On compounds with a large volume per atom in our tests, it missed measured formation enthalpies by 0.06 eV per atom and volumes by 1.7% on average."}, "notes": ["A learned potential took the relaxation's first steps, and DFT finished it. No distortion of lower symmetry was looked for, except any that an order of spins or orbitals brings, so the crystal may be unstable against one.", "The values with spin–orbit coupling rest on a further run, with no atom moved. All the others leave it out. In our tests on six compounds, our DFT code and VASP differed by 0.01 eV per atom on average in the coupling's effect on the formation energy.", "The hull is built from a list of measured and predicted phases of these elements, in the same method. Most of those were relaxed by a learned potential and then loosely by DFT, which in a few left the potential's cell as it was.", "A label such as I1 counts that element's sites, in the structure's order.", "The formation energy is relative to bcc Cs, bcc Ra and solid I₂.", "Our list of phases has no other structure of this formula, so none was compared.", "Nearly all the compounds of Ra from which the hull is built are copies of like elements' compounds, so a missing competing phase is likelier than usual.", "Radium has no stable isotope, so this crystal is radioactive.", "The gap of a halide in r²SCAN+rVV10 is typically 25 to 35% too narrow, by our tests.", "With spin–orbit coupling a gap in r²SCAN+rVV10 is usually too narrow, so it needn't be nearer the real one than the gap without."], "values": {"formation_energy_eV_per_atom": -1.934, "energy_above_hull_meV_per_atom": 65, "cohesive_energy_eV_per_atom": 3.36, "band_gap_eV": 3.55, "gap_is_direct": false, "least_direct_gap_eV": 3.57, "density_g_per_cm3": 4.97, "volume_Å3_per_atom": 50.89, "magnetic_order": "none", "formation_energy_with_spin_orbit_eV_per_atom": -1.918, "band_gap_with_spin_orbit_eV": 3.34, "least_direct_gap_with_spin_orbit_eV": 3.35, "dimensions_of_bonding": 3, "is_polar": false, "nearest_neighbours_Å": {"Ra–I": 3.4, "Cs–I": 4.21}, "neighbours": {"Cs": "10 I (8 at 4.21 and 2 at 4.38 Å)", "Ra": "7 I (1 at 3.40, 4 at 3.57 and 2 at 3.59 Å)", "I1": "2 Ra at 3.40 Å (180° apart) and 2 Cs at 4.38 Å", "I2": "3 Ra (2 at 3.57 and 1 at 3.59 Å) and 2 Cs at 4.21 Å"}, "lowest_mixture_of_other_formulas": [{"formula": "RaI2", "space_group": "Pnma", "share_of_atoms": 0.75, "formation_energy_eV_per_atom": -2.064, "structure_is_by_analogy": true}, {"formula": "CsI", "space_group": "Pm-3m", "share_of_atoms": 0.25, "formation_energy_eV_per_atom": -1.802, "structure_is_from": "the Materials Project"}], "energy_above_that_mixture_meV_per_atom": 65}, "structure": {"cell": {"a": 5.153, "b": 8.77, "c": 18.017}, "sites": [["Cs", "2a", 0, 0, 0], ["Ra", "4j", 0.5, 0, 0.3112], ["I", "2d", 0.5, 0, 0.5], ["I", "8l", 0, 0.2688, 0.3535]], "relaxed_in": "r²SCAN+rVV10", "before_relaxation": {"source": "a guess, made by putting other elements into another crystal's structure, with its cell estimated from like compounds, by learned potentials and a fit to DFT's volumes", "space_group": "Immm", "cell": {"a": 5.265, "b": 8.686, "c": 18.184}, "sites": [["Cs", "2a", 0, 0, 0], ["Ra", "4j", 0.5, 0, 0.3079], ["I", "2d", 0.5, 0, 0.5], ["I", "8l", 0, 0.2678, 0.357]]}}, "notes_on_the_results": {"notes": ["Through its 7 I, Ra shares edges with 6 Ra, and a corner with 1 Ra. That count leaves out Cs.", "The relaxed crystal is itself among the listed phases, one built by analogy with a form of CsBa₂I₅.", "No moments survive from a start with parallel spins.", "The band gap is indirect, from a point near k = (0, 0.32, 0) to the zone-boundary point k = (0, 0, 1). The least direct gap lies at Γ. Here k is in the reciprocal axes of the conventional cell."]}, "run_times": {"relaxation_and_ground_state": ["The learned potential PET-MAD, first guess at the structure, which DFT may not use (8 atoms): 9 s on 4 vCPUs (Intel Xeon).", "Our DFT code, r²SCAN+rVV10 single point, 2 runs (8 atoms): 44 s (16 k-points) and 1.9 min (24 k-points, spin-polarised) on 4 vCPUs (Intel Xeon).", "Our DFT code, r²SCAN+rVV10 relaxation (8 atoms, 24 k-points, 6 steps): 2.2 min on 4 vCPUs (Intel Xeon).", "Our DFT code, r²SCAN+rVV10 relaxation (8 atoms, 120 k-points, 2 steps): 34 s on 16 vCPUs (Intel Xeon).", "Our DFT code, r²SCAN+rVV10 single point with band energies (8 atoms, 24 k-points, bands at 59 k-points): 17 s on 16 vCPUs (Intel Xeon).", "Our DFT code, r²SCAN+rVV10 single point with band energies (8 atoms, 24 k-points, bands at 16 k-points): 51 s on 4 vCPUs (Intel Xeon).", "Our DFT code, r²SCAN+rVV10+SOC single point with band energies, 2 runs (8 atoms, 16 k-points): 57 s (bands at 9 k-points) and 6.2 min (with a search for the band edges over many further k-points) on 16 vCPUs (Intel Xeon).", "Together these used 2.5 vCPU-hours."]}}